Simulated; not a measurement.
{"formula": "ZnPtF6", "space_group": "R-3", "property": "vacancy", "of": {"defect": "Zn vacancy", "charge": 0}, "method": {"name": "r²SCAN supercell, relaxed in a fixed cell", "program": "dft", "known_error": "In 25 pure metals the vacancy's energy was 0.3 eV from the measured one on average and up to 1.1 eV off, and five vacancies other than O's in compounds with a gap were 0.2 to 1.1 eV too low; no alloy or metallic compound was checked, and of magnetic compounds only two oxides, whose O vacancies were 0.3 and 0.9 eV too high."}, "notes": ["It is in a supercell of 104 atoms that repeats every 11.3 Å.", "In the compound the chemical potential of Zn is at most its element's, and wherever it is lower, the vacancy costs less by as much.", "Only the neutral defect was calculated, though in a crystal with a gap a charged one may cost less.", "The values leave out spin–orbit coupling.", "The remaining notes are on the crystal's structure and ground state.", "In our tests on compounds of Rh, Ir, Pd, Pt or Au with oxygen or a halogen, the gap in r²SCAN was typically 30 to 50% narrower than HSE06's, which may itself be too wide.", "With spin–orbit coupling a gap in r²SCAN is usually too narrow, so it needn't be nearer the real one than the gap without."], "caution": "Some of these results are doubtful; see the notes after them.", "values": {"formation_energy_with_its_atom_put_in_its_element_eV": 7.59, "the_same_with_no_atom_moved_eV": 8.0, "element_as": "hcp Zn (space group P6_3/mmc)", "change_of_net_moment_muB": 2.0}, "structure": {"cell": {"a": 4.97, "c": 13.79}, "sites": [["Zn", "3a", 0, 0, 0], ["Pt", "3b", 0, 0, 0.5], ["F", "18f", 0.0084, 0.3555, 0.2489]], "relaxed_in": "r²SCAN", "starting_structure": "a measured one from the Crystallography Open Database"}, "ground_state": {"method": "r²SCAN", "program": "dft", "energy_above_hull_meV_per_atom": 0, "magnetic_order": "none"}, "notes_on_the_results": {"notes": ["Relaxing moves the nearest atoms: 6 F by 0.05 Å outwards.", "The crystal's gap in r²SCAN is 2.71 eV, and the vacancy leaves 2.0 empty states about 0.2 eV above the valence band. Its filled levels lie up to about 0.2 eV above the valence band.", "Many real oxides, nitrides and halides trap a hole on one or two anions beside a cation's vacancy, and a functional without exact exchange tends to spread it. So such a vacancy's empty levels may lie much deeper in the gap, and nothing here shows that it is a shallow acceptor.", "A learned potential (PET-OMat) gave DFT its first guess, and found no other low minimum by pushing the atoms around this vacancy. Two further starting structures for DFT had a new bond between two of the vacancy's anions. Those gave no clearly lower form."]}, "run_times": {"this_property": ["The learned potential PET-OMat, relaxations of a supercell with a vacancy (103 atoms, 1 defect position): 61 s on 16 vCPUs (Intel Xeon).", "r²SCAN relaxation in a fixed cell, 7 runs (2×2×2 k-mesh): from 20 s (104 atoms, 4 steps) to 88 s (103 atoms, spin-polarised, 3 steps) on 16 vCPUs (AMD EPYC), summing to 6.8 min.", "r²SCAN single point, 14 runs (103 atoms, spin-polarised): from 26 s to 2.2 min (both of those: 2×2×2 k-mesh) on 16 vCPUs (AMD EPYC), summing to 18 min.", "r²SCAN single point, 2 runs (8 atoms): 10 s (104 k-points) and 22 s (351 k-points) on 4 vCPUs (AMD EPYC).", "Together these used 6.8 vCPU-hours.", "Its runs, timed or not, include those on the perfect crystal, but not any shared ones behind its element's energy."]}}